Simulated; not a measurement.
{"formula": "LaCo2Ru", "space_group": "R-3m", "property": "orbital make-up of the electronic states", "method": {"name": "r²SCAN, with Löwdin's projections of the states", "program": "our DFT code", "known_error": "In our tests on 61 crystals, our DFT code and VASP agreed within 0.05 eV on a centre and 1 point on a share nine times in ten, but another choice of orbitals often changes a share by 10 to 60% of itself, and typically moves a centre by 0.1 eV, or by 0.3 for an early metal's d and 0.7 for a metal's p."}, "notes": ["Our DFT code projects the states on free atoms' orbitals, made orthogonal by Löwdin's method, and our own script averages over energy, so counts and shares are approximate.", "A shell's centre is the mean energy of the middle 80% of its filled states, over all its element's atoms, and its marks are the means around their 10% and 90% points. Its count includes its share of the bonds, so a formally empty shell has one too.", "Energies are from the Fermi level, and states are counted down to −12 eV, or −17 for La 5d. A shell may have gaps between its marks, so its centre is a mean and needn't be a level. Weight in a distant band can pull a mark far out, and the centre too.", "Densities of states are of both spins, and are converged to about 5%, except beside narrow peaks and in dips. Those at the Fermi level are averaged over about 0.1 eV, so beside a steep edge they take in its tail.", "The rest of the states lies in shells that aren't named, such as most elements' outer s, or in no orbital, as between the atoms. Most metals' empty p shells aren't projected on, so their neighbours' counts and shares take in part of that weight.", "The d shell of La is wide enough to take in part of the neighbours' states, so its weight in the filled states and at the Fermi level can be too high.", "The f shell of La is empty in the free atom, so its count is mixed in from other states, and its weight in the filled states and at the Fermi level depends much on the projection.", "The remaining notes are on the crystal's structure and ground state.", "r²SCAN puts the magnetic metals Cr, Fe and Co too low in energy beside many of their compounds, so one that has been made can seem unstable, most of all where that element is among its competing phases.", "r²SCAN can give a metal moments that are too large, or that the real one lacks, and can choose the wrong order."], "structure": {"cell": {"a": 4.18, "c": 15.049}, "sites": [["La", "3a", 0, 0, 0], ["Co", "6c", 0, 0, 0.1873], ["Ru", "3b", 0, 0, 0.5]], "relaxed_in": "r²SCAN", "starting_structure": "a calculated one from the Alexandria database"}, "values": {"filled_shells": {"La 5d": {"electrons_per_atom": 2.2, "centre_eV": -2.33, "lower_mark_eV": -4.7, "upper_mark_eV": -0.7}, "La 4f": {"electrons_per_atom": 0.2, "centre_eV": -1.69, "lower_mark_eV": -3.7, "upper_mark_eV": -0.4}, "Co 3d": {"electrons_per_atom": 7.7, "centre_eV": -2.48, "lower_mark_eV": -4.3, "upper_mark_eV": -0.9}, "Ru 4d": {"electrons_per_atom": 7.4, "centre_eV": -2.52, "lower_mark_eV": -4.6, "upper_mark_eV": -0.9}}, "states_at_the_fermi_level_per_eV_per_atom": 0.78, "mean_states_per_eV_per_atom_in_ranges_from_the_fermi_level": {"−1.5 to 0 eV": 1.14, "−0.3 to 0 eV": 0.72, "0 to 0.3 eV": 0.73, "0 to 1.5 eV": 1.05}, "shares_at_the_fermi_level_percent": {"Co 3d": 60, "Ru 4d": 15, "La 5d": 14, "La 4f": 2, "the rest": 9}, "states_at_the_fermi_level_per_eV_per_atom_of_its_element": {"La 5d": 0.44, "La 4f": 0.062, "Co 3d": 0.93, "Ru 4d": 0.45}}, "ground_state": {"method": "r²SCAN", "program": "our DFT code", "energy_above_hull_meV_per_atom": 103, "magnetic_order": "antiferromagnetic"}, "notes_on_the_results": {"notes": ["Within 1.5 eV of the Fermi level the density of states, per eV and atom and averaged over about 0.1 eV, is highest (2.57) at −1.10 eV. It stays above half of that from −2.73 to −0.93 eV, which reaches beyond those 1.5 eV. Within 1.5 eV of the Fermi level it is lowest (0.57) at −0.50 eV."]}, "run_times": {"this_property": ["Our DFT code, r²SCAN single point with density of states (8 atoms, 10×10×10 k-mesh, 18×18×18 k-mesh for the density of states, spin-polarised): 51 s on 16 vCPUs (AMD EPYC)."]}}